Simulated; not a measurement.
{"property": "migration barrier, by several methods", "host": "Y2O3", "host_structure": "bixbyite", "defect": "interstitial C", "charge": -2, "unpaired_electrons": 0, "definition": "The highest point of the lowest path that was found on which the guest can travel without end in at least one direction, counted from the defect's lowest form (a form is a relaxed local minimum), at a fixed charge and spin. As for diffusion in equilibrium, the path needn't pass through that form, though a guest that starts there has to get out of it first. The guest may take a host atom's site while that atom stays beside it (within 3.3 Å for the lowest form, unless the path has a lower one, and about 4.7 Å on the way, or 0.3 Å more in the larger cell). It leaves out the energy to form the defect, and any trapping at others. That path is r²SCAN's, for travel along [0 1 0]. A rough first look in r²SCAN tried the charges +4, +2, 0 and −2. This one was taken as the lowest of those over part of the gap. It needn't be the stable one at a given Fermi level.", "in_every_method": "The structures are r²SCAN's, in fixed supercells on the host's r²SCAN lattice, and the other methods' values are at those. A method shares the doubts of those that it builds on. There is no zero-point, thermal or spin–orbit term, and the two functionals have no added dispersion term. The values are for supercells with no spin polarisation, and a state with opposite moments on two parts of the defect can be lower. A charged cell has a uniform background, and no correction, which would nearly cancel in a barrier.", "check_against_measurements": "The only measured barriers of interstitials in oxides were of H, Li and He in TiO₂, SnO₂ and In₂O₃. The methods agreed far better with each other than with those. The search can miss a lower form or path, which no later method would mend, and a measured barrier can include trapping or be along a harder direction.", "methods": [{"method": "r²SCAN", "program": "dft", "how": "Plane-wave PAW DFT, on the host's r²SCAN lattice, with the supercell fixed and all atoms free. Forms were relaxed from many starts and joined by climbing-image elastic bands, in r²SCAN at 420 eV, in 80 sites with one mean-value k-point. The search then went on from its low forms and hops in 320 sites with the Γ point. In all it took 135 relaxations and 83 bands in r²SCAN. r²SCAN's barrier is from single points on the deciding structures, at 520 eV with one mean-value k-point. Those runs were made earlier, and aren't among the times below.", "known_error": "It missed 5 measured barriers in oxides by 0.42 eV on average (at worst 1.16 too low).", "barrier_eV": 1.64}, {"method": "HSE06", "program": "dft", "how": "r²SCAN's value, plus the change from r²SCAN to HSE06 in self-consistent single points, in 80 sites at 520 eV with one mean-value k-point.", "known_error": "It missed 5 measured barriers in oxides by 0.44 eV on average (at worst 1.17 too low).", "barrier_eV": 1.78}, {"method": "RPA+ on r²SCAN's orbitals", "program": "dft", "how": "r²SCAN's value, plus the change from r²SCAN to exact exchange with random-phase correlation and a local short-range correction, evaluated once on r²SCAN's orbitals. That is for the whole cell of 80 sites at 500 eV, without the cores' correlation, at the one k-point (½, ½, 0).", "known_error": "It missed 5 measured barriers in oxides by 0.47 eV on average (at worst 1.16 too low). Another k-point moved its change by up to 0.24 eV in a test with a small gap, and by 0.03 or less in four others.", "barrier_eV": 1.38, "each_run_with_its_scf": ["16.5 minutes on 32 vCPUs, with 19 GiB", "18.7 minutes on 32 vCPUs, with 19 GiB"]}, {"method": "RPA+ on HSE06's orbitals", "program": "dft", "how": "HSE06's value, plus the change from HSE06 to exact exchange with random-phase correlation and a local short-range correction, evaluated once on HSE06's orbitals. That is for the whole cell of 80 sites at 500 eV, without the cores' correlation, at the one k-point (½, ½, 0).", "known_error": "It missed 5 measured barriers in oxides by 0.47 eV on average (at worst 1.16 too low). Other k-points moved its change by up to 0.05 eV in five hops in Si and Ge.", "barrier_eV": 1.43, "each_run_with_its_scf": ["20.1 minutes on 32 vCPUs, with 22 GiB", "23.2 minutes on 32 vCPUs, with 22 GiB"]}, {"method": "CCSD(T) embedded in RPA+", "program": "dft", "how": "The value in RPA+ on HSE06's orbitals, plus the change when coupled cluster with singles, doubles and perturbative triples replaces it for 78 electrons on and around 1 C, 2 O and 7 Y, in the same cell and at the same k-point. It keeps about 8 to 11 virtual natural orbitals for each occupied one, with an MP2 correction for more. The rest of the crystal stays in RPA+.", "known_error": "It missed 5 measured barriers in oxides by 0.46 eV on average (at worst 1.13 too low). A larger region or more virtual orbitals moved it by up to 0.03 eV in five simple closed-shell hops.", "barrier_eV": 1.49, "each_run_with_its_scf_and_rpa": ["90.7 minutes on 32 vCPUs, with 38 GiB", "80.2 minutes on 32 vCPUs, with 37 GiB"]}], "warnings_in_those_runs": {"correlation_precision": "With these settings, the correlated method runs partly below double precision."}, "structures": {"about": "r²SCAN's places in the smaller cell, in Å, of the atoms near the change, at the minimum and then at the saddle, where like atoms are paired by nearness. The saddle needn't lie beside the minimum, so the arrows needn't show a single hop, and an atom's periodic image may be nearer to the guest than the place that is shown. A star marks CCSD(T)'s region.", "unit_cell_ang": [[10.609, 0.0, 0.0], [0.0, 10.609, 0.0], [0.0, 0.0, 10.609]], "supercell_ang": [[0.0, 10.609, 0.0], [10.609, 0.0, 0.0], [0.0, 0.0, -10.609]], "atoms": ["C* 0.00 0.00 0.00 → 1.69 1.36 1.08", "O* 0.86 0.67 1.00 → 0.10 0.20 -0.12", "Y* -0.91 -1.26 -1.51 → -0.93 -1.23 -1.57", "Y* -1.02 1.78 1.14 → -0.81 1.78 1.19", "Y* 1.71 -1.37 0.76 → 1.73 -1.18 0.76", "Y* 1.33 1.33 -1.44 → 1.40 1.46 -1.49", "O* 3.29 2.62 2.21 → 3.29 2.53 2.28", "Y* 4.34 0.97 1.06 → 4.18 0.93 0.97", "Y* 1.65 4.02 1.44 → 1.65 3.89 1.39", "Y* 1.99 1.31 3.60 → 1.98 1.26 3.64", "O 3.06 0.17 -0.60 → 3.01 0.03 -0.87", "O 2.99 -0.33 2.37 → 3.05 -0.58 2.39", "O 0.47 3.12 -0.18 → 0.32 3.29 -0.24", "O 0.41 2.67 2.81 → 0.36 2.68 3.03", "O 0.56 -0.22 -3.00 → 0.54 -0.22 -2.96", "O 0.43 -2.93 -0.54 → 0.42 -2.74 -0.54", "O -2.05 0.15 2.34 → -1.96 0.12 2.24"]}, "run_times": ["r²SCAN single point, in the DFT code, 2 runs (81 atoms): 7 to 9 s each on 16 vCPUs (AMD EPYC).", "HSE06 single point, in the DFT code, 2 runs (81 atoms): 57 to 61 s each on 16 vCPUs (AMD EPYC).", "RPA+ single point on r²SCAN's orbitals, in the DFT code, 2 runs (81 atoms): 992 to 1,124 s each on 32 vCPUs (AMD EPYC).", "RPA+ single point on HSE06's orbitals, in the DFT code, 2 runs (81 atoms): 1,209 to 1,394 s each on 32 vCPUs (AMD EPYC).", "CCSD(T) within RPA+ single point on HSE06's orbitals, in the DFT code, 2 runs (81 atoms): 4,810 to 5,443 s each on 32 vCPUs (AMD EPYC)."]}